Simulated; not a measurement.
{"formula": "C4H4CuN4O6", "space_group": "Pmna", "property": "phonon spectrum", "method": {"name": "harmonic phonons by finite displacements in r²SCAN+rVV10", "program": "The DFT code for the forces and phonopy 4.13 for the interpolation, with our own scripts for the force constants and sums", "known_error": "In our tests of r²SCAN on magnetic insulators, mostly with a U, the highest optical frequency at Γ, without any longitudinal shift, was typically 1% from the measured one and at worst 35% (17 crystals), and the entropy, which lacks the spins' part, up to 22% too low (4)."}, "notes": ["The force constants are from frozen waves at 8 distinct wavevectors, on a superlattice that is at least 10 Å across.", "Its magnetic state has less symmetry than its space group, as has any distortion that comes with it, which can split modes, and where it makes two kinds of one named point, the softer is listed.", "The LO–TO splitting is from Born charges and ε∞ found by perturbation theory with PBEsol+U, on the crystal as relaxed in PBEsol+U, with a U of 7 eV on Cu, so the longitudinal modes and the highest frequency are less sure than the rest.", "The sums over the modes are given whether or not the crystal survives to each temperature, and leave out anharmonicity, thermal expansion and the spins' part.", "An instability between the calculated wavevectors could be missed, as could a weak one to a uniform strain.", "The Debye temperature is that of a Debye spectrum with the same mean frequency, and can lie far from the usual one, which rests on the sound waves.", "The dispersion's lines are in the reciprocal axes of the conventional cell, and run from Γ up to the wave that doubles the primitive cell. A point with * is interpolated, which is least sure for the lowest branches, and can make a real mode imaginary. At ζ = 0 the longitudinal modes have their shift for that direction. Only the lowest and the highest modes are listed, and … stands for the rest.", "Wavevectors q are in the reciprocal axes of the conventional cell.", "The remaining notes are on the crystal's structure and ground state.", "Without a U, the gap in r²SCAN+rVV10 of a compound with moments on an open d shell can be several times too narrow.", "r²SCAN+rVV10 can choose the wrong magnetic order, or give one to a crystal that really has none."], "caution": "Some of these results are doubtful; see the notes after them.", "structure": {"cell": {"a": 6.624, "b": 5.085, "c": 11.557}, "sites": [["Cu", "2a", 0, 0, 0], ["C", "8i", 0.1045, 0.1731, 0.4357], ["O", "4h", 0, 0.0137, 0.8272], ["O", "4h", 0, 0.3309, 0.7015], ["O", "4h", 0, 0.4194, 0.886], ["N", "4e", 0.2941, 0, 0], ["N", "4h", 0, 0.2625, 0.8032], ["H", "8i", 0.19, 0.3102, 0.3836]], "relaxed_in": "r²SCAN+rVV10", "starting_structure": "a measured one from the Crystallography Open Database"}, "values": {"has_imaginary_modes": false, "highest_frequency_cm-1": 3218, "optical_frequencies_at_gamma_cm-1": [36, 49, 54, 58, 70, 74, 83, 84, 89, 98, 101, 102, 107, 113, 115, 115, 139, 140, 143, 143, 146, 149, 152, 162, 167, 204, 214, 215, 216, 225, 230, 259, 262, 268, 268, 335, 341, 359, 363, 366, 366, 496, 500, 692, 692, 704, 705, 713, 713, 714, 714, 751, 751, 754, 754, 756, 758, 805, 805, 812, 813, 830, 838, 919, 926, 995, 1001, 1005, 1010, 1039, 1040, 1042, 1042, 1070, 1070, 1091, 1092, 1112, 1117, 1146, 1146, 1235, 1248, 1268, 1277, 1281, 1289, 1296, 1310, 1357, 1358, 1439, 1448, 1493, 1496, 1498, 1510, 1510, 1556, 1565, 1566, 1646, 1646, 3205, 3205, 3206, 3207, 3213, 3214, 3217, 3217], "frequencies_at_zone_boundary_cm-1": {"q = (0, 0, 1/2)": [21, 21, 39, 39, 58, 58, 63, 63, 65, 65, 88, 88, 99, 99, 105, 105, 113, 113, 126, 126, 141, 141, 146, 146, 152, 152, 166, 166, 208, 208, 215, 215, 228, 228, 263, 263, 268, 268, 346, 346, 361, 361, 366, 366, 500, 500, 692, 692, 704, 704, 713, 713, 714, 714, 751, 751, 755, 755, 757, 757, 805, 805, 813, 813, 834, 834, 923, 923, 998, 998, 1009, 1009, 1041, 1041, 1042, 1042, 1070, 1070, 1091, 1091, 1115, 1115, 1146, 1146, 1241, 1241, 1273, 1273, 1285, 1285, 1305, 1305, 1357, 1357, 1447, 1447, 1494, 1494, 1510, 1510, 1555, 1555, 1566, 1566, 1646, 1646, 3205, 3205, 3206, 3206, 3213, 3213, 3217, 3217], "q = (1/2, 1/2, 0)": [42, 42, 61, 61, 69, 69, 77, 77, 81, 81, 85, 85, 103, 103, 105, 106, 117, 117, 132, 132, 143, 143, 143, 143, 160, 160, 182, 182, 212, 212, 225, 225, 256, 256, 277, 277, 288, 288, 289, 289, 338, 338, 357, 357, 488, 488, 706, 706, 708, 708, 710, 710, 714, 714, 747, 747, 752, 752, 766, 766, 809, 809, 809, 809, 834, 834, 921, 921, 1000, 1000, 1007, 1007, 1042, 1042, 1044, 1044, 1072, 1072, 1088, 1088, 1111, 1112, 1148, 1148, 1237, 1237, 1281, 1281, 1307, 1307, 1318, 1318, 1362, 1362, 1442, 1442, 1486, 1486, 1501, 1501, 1514, 1515, 1570, 1570, 1644, 1644, 3206, 3206, 3207, 3207, 3214, 3214, 3216, 3216], "q = (0, 1/2, 0)": [44, 51, 52, 57, 57, 57, 62, 67, 68, 75, 88, 88, 105, 110, 111, 112, 112, 117, 118, 119, 141, 144, 145, 146, 154, 156, 172, 173, 204, 213, 214, 217, 224, 228, 254, 256, 268, 270, 335, 338, 353, 358, 366, 366, 498, 504, 693, 694, 705, 706, 711, 711, 714, 714, 749, 750, 756, 756, 759, 761, 805, 806, 812, 813, 832, 841, 917, 927, 996, 1002, 1004, 1009, 1041, 1041, 1045, 1046, 1069, 1071, 1091, 1091, 1111, 1115, 1146, 1148, 1233, 1240, 1281, 1284, 1300, 1316, 1329, 1348, 1357, 1357, 1441, 1447, 1486, 1498, 1500, 1507, 1510, 1510, 1565, 1565, 1644, 1646, 3205, 3206, 3206, 3206, 3214, 3215, 3216, 3218], "q = (1/2, 1/2, 1/2)": [45, 45, 54, 54, 68, 68, 70, 70, 84, 84, 97, 97, 98, 98, 110, 110, 119, 119, 128, 128, 133, 133, 150, 150, 159, 159, 182, 182, 212, 212, 225, 225, 256, 256, 277, 277, 289, 289, 289, 289, 338, 338, 356, 356, 488, 488, 706, 706, 708, 708, 710, 710, 714, 714, 747, 747, 752, 752, 766, 766, 809, 809, 809, 809, 834, 834, 921, 921, 1000, 1000, 1007, 1007, 1042, 1042, 1044, 1044, 1072, 1072, 1088, 1088, 1111, 1111, 1148, 1148, 1236, 1236, 1281, 1281, 1309, 1309, 1317, 1317, 1362, 1362, 1440, 1440, 1491, 1491, 1498, 1498, 1515, 1515, 1570, 1570, 1644, 1644, 3206, 3206, 3207, 3207, 3214, 3214, 3216, 3216], "q = (1/2, 0, 0)": [46, 46, 51, 51, 57, 57, 70, 70, 81, 81, 92, 92, 98, 98, 111, 112, 113, 113, 128, 128, 139, 139, 144, 144, 152, 152, 182, 182, 213, 213, 223, 223, 252, 252, 279, 279, 287, 287, 294, 294, 341, 341, 362, 362, 486, 486, 706, 706, 708, 709, 713, 713, 713, 713, 748, 748, 751, 751, 763, 763, 809, 809, 810, 810, 832, 832, 923, 923, 998, 998, 1007, 1007, 1040, 1040, 1043, 1043, 1072, 1072, 1088, 1088, 1111, 1111, 1147, 1147, 1240, 1240, 1273, 1273, 1282, 1282, 1302, 1302, 1359, 1359, 1442, 1442, 1495, 1495, 1505, 1506, 1514, 1514, 1569, 1569, 1646, 1646, 3205, 3206, 3207, 3207, 3213, 3213, 3217, 3217], "q = (0, 1/2, 1/2)": [47, 47, 53, 53, 54, 54, 62, 62, 75, 75, 98, 98, 100, 100, 107, 107, 112, 112, 125, 125, 143, 143, 149, 149, 152, 152, 172, 172, 208, 208, 215, 215, 227, 227, 256, 256, 269, 269, 336, 336, 355, 355, 366, 366, 501, 501, 693, 693, 705, 705, 711, 711, 714, 714, 749, 749, 756, 756, 760, 760, 805, 805, 813, 813, 836, 836, 922, 922, 998, 998, 1008, 1008, 1041, 1041, 1045, 1045, 1070, 1070, 1091, 1091, 1113, 1113, 1147, 1147, 1235, 1235, 1284, 1284, 1310, 1310, 1337, 1337, 1357, 1357, 1442, 1442, 1494, 1494, 1503, 1503, 1510, 1510, 1565, 1565, 1645, 1645, 3205, 3205, 3206, 3206, 3214, 3214, 3217, 3217], "q = (1/2, 0, 1/2)": [51, 51, 57, 57, 63, 63, 71, 71, 77, 77, 91, 91, 93, 93, 111, 111, 112, 112, 132, 132, 134, 134, 146, 146, 150, 150, 182, 182, 212, 212, 224, 224, 252, 252, 278, 278, 287, 287, 294, 294, 343, 343, 362, 362, 486, 486, 706, 706, 708, 708, 713, 713, 713, 713, 748, 748, 751, 751, 763, 763, 809, 809, 810, 810, 832, 832, 923, 923, 998, 998, 1007, 1007, 1040, 1040, 1043, 1043, 1072, 1072, 1088, 1088, 1111, 1111, 1147, 1147, 1238, 1238, 1274, 1274, 1282, 1282, 1302, 1302, 1359, 1359, 1445, 1445, 1498, 1498, 1503, 1503, 1513, 1513, 1569, 1569, 1646, 1646, 3206, 3206, 3207, 3207, 3213, 3213, 3217, 3217]}, "dispersion_cm-1": {"(ζ, 0, 0)": {"ζ = 0": [0, 0, 0, 36, 49, 54, 58, 70, 83, 84, 85, 89, 98, 101, 102, 107, 113, "…", 3207, 3207, 3213, 3214, 3217, 3217], "ζ = 1/4*": [21, 23, 53, 55, 59, 64, 70, 73, 79, 86, 90, 96, 102, 104, 107, "…", 3207, 3207, 3213, 3213, 3217, 3217], "ζ = 1/2": [46, 46, 51, 51, 57, 57, 70, 70, 81, 81, 92, 92, 98, 98, 111, 112, 113, "…", 3207, 3207, 3213, 3213, 3217, 3217]}, "(0, ζ, 0)": {"ζ = 0": [0, 0, 0, 36, 49, 54, 58, 70, 74, 83, 84, 89, 98, 101, 105, 107, 113, "…", 3206, 3207, 3213, 3215, 3217, 3217], "ζ = 1/4*": [27, 44, 45, 54, 56, 58, 59, 67, 68, 70, 86, 93, 103, 104, 105, "…", 3207, 3213, 3215, 3217, 3218], "ζ = 1/2": [44, 51, 52, 57, 57, 57, 62, 67, 68, 75, 88, 88, 105, 110, 111, "…", 3206, 3214, 3215, 3216, 3218]}, "(0, 0, ζ)": {"ζ = 0": [0, 0, 0, 36, 53, 54, 58, 70, 74, 83, 84, 90, 98, 101, 102, 107, 113, "…", 3206, 3207, 3213, 3214, 3217, 3217], "ζ = 1/4*": [10, 21, 31, 31, 51, 58, 60, 68, 71, 75, 83, 94, 97, 102, 102, "…", 3206, 3207, 3213, 3214, 3217, 3217], "ζ = 1/2": [21, 21, 39, 39, 58, 58, 63, 63, 65, 65, 88, 88, 99, 99, 105, 105, 113, 113, 126, 126, 141, 141, 146, 146, 152, 152, 166, 166, 208, 208, "…", 1646, 1646, 3205, 3205, 3206, 3206, 3213, 3213, 3217, 3217]}}, "density_of_states": {"bin_width_cm-1": 200, "percent_of_modes": [25, 13, 2, 12, 8, 13, 9, 9, 2, 0, 0, 0, 0, 0, 0, 0, 7]}, "mean_frequency_cm-1": 872, "mean_frequency_by_element_cm-1": {"Cu": 209, "C": 863, "O": 465, "N": 843, "H": 1684}, "debye_temperature_of_the_mean_frequency_K": 1672, "widest_gap_cm-1": 1559, "branch_groups": [{"branches": 44, "range_cm-1": [0, 371], "kinetic_energy_percent": {"O": 48, "C": 19, "N": 15, "Cu": 13}}, {"branches": 2, "range_cm-1": [486, 504], "kinetic_energy_percent": {"N": 71, "C": 18, "H": 10}}, {"branches": 8, "range_cm-1": [692, 714], "kinetic_energy_percent": {"O": 48, "C": 31, "N": 17}}, {"branches": 6, "range_cm-1": [747, 766], "kinetic_energy_percent": {"O": 61, "N": 18, "C": 15}}, {"branches": 4, "range_cm-1": [805, 813], "kinetic_energy_percent": {"N": 77, "O": 23}}, {"branches": 2, "range_cm-1": [830, 842], "kinetic_energy_percent": {"H": 83, "C": 13}}, {"branches": 2, "range_cm-1": [917, 927], "kinetic_energy_percent": {"H": 79, "C": 21}}, {"branches": 4, "range_cm-1": [995, 1010], "kinetic_energy_percent": {"H": 70, "C": 30}}, {"branches": 4, "range_cm-1": [1039, 1046], "kinetic_energy_percent": {"O": 90}}, {"branches": 2, "range_cm-1": [1069, 1072], "kinetic_energy_percent": {"C": 56, "N": 34}}, {"branches": 2, "range_cm-1": [1088, 1092], "kinetic_energy_percent": {"N": 52, "C": 38}}, {"branches": 2, "range_cm-1": [1111, 1117], "kinetic_energy_percent": {"H": 59, "C": 31}}, {"branches": 2, "range_cm-1": [1145, 1149], "kinetic_energy_percent": {"H": 49, "C": 44}}, {"branches": 2, "range_cm-1": [1233, 1248], "kinetic_energy_percent": {"H": 79, "C": 17}}, {"branches": 6, "range_cm-1": [1268, 1348], "kinetic_energy_percent": {"N": 56, "O": 23, "C": 20}}, {"branches": 2, "range_cm-1": [1357, 1362], "kinetic_energy_percent": {"H": 81, "N": 14}}, {"branches": 2, "range_cm-1": [1439, 1453], "kinetic_energy_percent": {"H": 39, "C": 37, "N": 21}}, {"branches": 6, "range_cm-1": [1485, 1556], "kinetic_energy_percent": {"N": 48, "O": 19, "H": 16, "C": 16}}, {"branches": 2, "range_cm-1": [1565, 1570], "kinetic_energy_percent": {"C": 50, "N": 46}}, {"branches": 2, "range_cm-1": [1644, 1646], "kinetic_energy_percent": {"C": 76, "H": 13, "N": 11}}, {"branches": 8, "range_cm-1": [3205, 3218], "kinetic_energy_percent": {"H": 91}}], "zero_point_energy_meV_per_atom": 162.1, "vibrational_free_energy_meV_per_atom": {"50 K": 162, "100 K": 160, "200 K": 152, "298 K": 139, "600 K": 77, "1000 K": -48}, "vibrational_entropy_J_per_K_mol_atoms": {"50 K": 1.9, "100 K": 5.1, "200 K": 10.4, "298 K": 14.6, "600 K": 24.8, "1000 K": 34.8}, "isochoric_heat_capacity_J_per_K_mol_atoms": {"50 K": 3.3, "100 K": 6.2, "200 K": 9.2, "298 K": 11.8, "600 K": 17.6, "1000 K": 21.0}, "isochoric_specific_heat_at_298_K_J_per_g_K": 0.837, "mean_on_site_force_constant_N_per_m": {"Cu": 229, "C": 831, "O": 376, "N": 799, "H": 234}, "rms_displacement_along_one_axis_at_298_K_Å": {"Cu": 0.12, "C": 0.136, "O": 0.182, "N": 0.137, "H": 0.205}, "rms_displacement_along_one_axis_at_0_K_Å": {"Cu": 0.047, "C": 0.066, "O": 0.08, "N": 0.062, "H": 0.138}, "rms_displacement_by_axis_at_298_K_Å": {"Cu": {"a": 0.092, "b": 0.143, "c": 0.119}, "C": {"a": 0.106, "b": 0.146, "c": 0.153}, "O": {"a": 0.236, "b": 0.152, "c": 0.141}, "N": {"a": 0.139, "b": 0.139, "c": 0.131}, "H": {"a": 0.166, "b": 0.213, "c": 0.231}}}, "ground_state": {"method": "r²SCAN+rVV10", "program": "dft", "energy_above_hull_meV_per_atom": 595, "magnetic_order": "antiferromagnetic"}, "notes_on_the_results": {"notes": ["The optical frequencies at Γ are without the shift of the longitudinal modes, which takes none above the highest.", "The zone's boundary is listed only where a wave doubles the cell. The softest mode there has 34% of its kinetic energy on O, 26% on Cu, 19% on N and 19% on C, and moves the atoms mostly along a.", "The displacements are rough, since they rest on long waves that slide layers, chains or molecules past one another.", "The forces are those of its calculated antiferromagnetic order at 0 K."]}, "run_times": {"this_property": ["r²SCAN+rVV10 single point, 269 runs (spin-polarised): from 38 s (76 atoms, 32 k-points) to 4.7 min (152 atoms, 16 k-points) on 16 vCPUs, summing to 9.8 h.", "PBEsol+U single point, 2 runs (76 atoms, 12 k-points, spin-polarised): 16 to 19 s each on 16 vCPUs.", "PBEsol+U search for the lowest filling of the orbitals (76 atoms, 4 k-points, spin-polarised, light settings): 41 s on 4 vCPUs (AMD EPYC).", "PBEsol+U relaxation, 2 runs (76 atoms, spin-polarised): 50 s (60 k-points, 2 steps) and 65 s (12 k-points, 12 steps) on 16 vCPUs (AMD EPYC).", "PBEsol+U single point with band energies, 2 runs (76 atoms, 60 k-points, spin-polarised): 1.9 min (bands at 58 k-points) and 1.9 min (bands at 45 k-points) on 16 vCPUs (AMD EPYC).", "PBEsol+U DFPT permittivity and Born charges with their ground state (76 atoms, 20 k-points, further k-points of its own for the field's response, spin-polarised): 1.9 min on 16 vCPUs (Intel Xeon).", "phonopy, phonon spectrum and thermal properties from given force constants (38 atoms): 18 s on 4 vCPUs (Intel Xeon).", "phonopy, phonon density of states from given force constants (38 atoms): 3 s on 4 vCPUs (Intel Xeon).", "phonopy, phonon dispersion from given force constants (38 atoms): 3 s on 4 vCPUs (Intel Xeon).", "Together these used 160 vCPU-hours."]}}